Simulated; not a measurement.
{"formula": "C15H19NO4", "space_group": "P-1", "property": "electric field gradients and quadrupole couplings", "method": {"name": "r²SCAN+rVV10", "program": "dft", "known_error": "In our tests on 74 crystals, 83 quadrupole couplings of various elements lay typically 10% from the measured ones, and within 25% four times in five, though small ones can be far off."}, "notes": ["The gradients are for atoms at rest. Vzz is the tensor's principal value of largest size. A coupling is the size of eQVzz/h, for the isotope's tabulated quadrupole moment Q (Stone, IAEA, INDC(NDS)-0833, 2021). A site's number counts its element's sites in the structure's order.", "Our tests had no ²H, and no ¹⁴N in a molecule. Where water or a CH₃, NH₃ or NH₄ group turns, a measured coupling is an average, and can be far smaller.", "The remaining notes are on the crystal's structure and ground state.", "In a crystal of molecules, the gap in r²SCAN+rVV10 was typically 35 to 45% narrower than by G₀W₀ in our tests."], "caution": "Some of these results are doubtful; see the notes after them.", "values": {"sites": {"C1": {"Vzz_1e21_V_per_m2": -3.09, "asymmetry": 0.46}, "C2": {"Vzz_1e21_V_per_m2": 3.43, "asymmetry": 0.69}, "C3": {"Vzz_1e21_V_per_m2": 4.23, "asymmetry": 0.86}, "C4": {"Vzz_1e21_V_per_m2": -2.52, "asymmetry": 0.28}, "C5": {"Vzz_1e21_V_per_m2": 2.04, "asymmetry": 0.29}, "C6": {"Vzz_1e21_V_per_m2": 1.05, "asymmetry": 0.71}, "C7": {"Vzz_1e21_V_per_m2": -0.87, "asymmetry": 0.72}, "C8": {"Vzz_1e21_V_per_m2": 2.51, "asymmetry": 0.45}, "C9": {"Vzz_1e21_V_per_m2": 4.61, "asymmetry": 0.08}, "C10": {"Vzz_1e21_V_per_m2": 1.0, "asymmetry": 0.52}, "C11": {"Vzz_1e21_V_per_m2": 2.57, "asymmetry": 0.25}, "C12": {"Vzz_1e21_V_per_m2": 0.55, "asymmetry": 0.93}, "C13": {"Vzz_1e21_V_per_m2": 2.72, "asymmetry": 0.09}, "C14": {"Vzz_1e21_V_per_m2": -0.58, "asymmetry": 0.82}, "C15": {"Vzz_1e21_V_per_m2": -0.38, "asymmetry": 0.52}, "H1": {"Vzz_1e21_V_per_m2": 2.42, "asymmetry": 0.16, "isotope": "2H", "quadrupole_coupling_size_MHz": 0.167, "highest_NQR_line_MHz": 0.132}, "H2": {"Vzz_1e21_V_per_m2": 2.69, "asymmetry": 0.04, "isotope": "2H", "quadrupole_coupling_size_MHz": 0.186, "highest_NQR_line_MHz": 0.142}, "H3": {"Vzz_1e21_V_per_m2": 2.94, "asymmetry": 0.08, "isotope": "2H", "quadrupole_coupling_size_MHz": 0.203, "highest_NQR_line_MHz": 0.157}, "H4": {"Vzz_1e21_V_per_m2": 3.57, "asymmetry": 0.19, "isotope": "2H", "quadrupole_coupling_size_MHz": 0.247, "highest_NQR_line_MHz": 0.197}, "H5": {"Vzz_1e21_V_per_m2": 2.6, "asymmetry": 0.01, "isotope": "2H", "quadrupole_coupling_size_MHz": 0.18, "highest_NQR_line_MHz": 0.135}, "H6": {"Vzz_1e21_V_per_m2": 2.68, "asymmetry": 0.08, "isotope": "2H", "quadrupole_coupling_size_MHz": 0.185, "highest_NQR_line_MHz": 0.143}, "H7": {"Vzz_1e21_V_per_m2": 2.67, "asymmetry": 0.08, "isotope": "2H", "quadrupole_coupling_size_MHz": 0.184, "highest_NQR_line_MHz": 0.142}, "H8": {"Vzz_1e21_V_per_m2": 2.73, "asymmetry": 0.03, "isotope": "2H", "quadrupole_coupling_size_MHz": 0.189, "highest_NQR_line_MHz": 0.143}, "H9": {"Vzz_1e21_V_per_m2": 2.75, "asymmetry": 0.02, "isotope": "2H", "quadrupole_coupling_size_MHz": 0.19, "highest_NQR_line_MHz": 0.143}, "H10": {"Vzz_1e21_V_per_m2": 2.9, "asymmetry": 0.05, "isotope": "2H", "quadrupole_coupling_size_MHz": 0.2, "highest_NQR_line_MHz": 0.153}, "H11": {"Vzz_1e21_V_per_m2": 2.76, "asymmetry": 0.03, "isotope": "2H", "quadrupole_coupling_size_MHz": 0.191, "highest_NQR_line_MHz": 0.145}, "H12": {"Vzz_1e21_V_per_m2": 2.71, "asymmetry": 0.02, "isotope": "2H", "quadrupole_coupling_size_MHz": 0.187, "highest_NQR_line_MHz": 0.141}, "H13": {"Vzz_1e21_V_per_m2": 2.94, "asymmetry": 0.06, "isotope": "2H", "quadrupole_coupling_size_MHz": 0.203, "highest_NQR_line_MHz": 0.155}, "H14": {"Vzz_1e21_V_per_m2": 2.7, "asymmetry": 0.04, "isotope": "2H", "quadrupole_coupling_size_MHz": 0.186, "highest_NQR_line_MHz": 0.142}, "H15": {"Vzz_1e21_V_per_m2": 2.77, "asymmetry": 0.01, "isotope": "2H", "quadrupole_coupling_size_MHz": 0.192, "highest_NQR_line_MHz": 0.144}, "H16": {"Vzz_1e21_V_per_m2": 2.76, "asymmetry": 0.1, "isotope": "2H", "quadrupole_coupling_size_MHz": 0.191, "highest_NQR_line_MHz": 0.148}, "H17": {"Vzz_1e21_V_per_m2": 2.68, "asymmetry": 0.03, "isotope": "2H", "quadrupole_coupling_size_MHz": 0.185, "highest_NQR_line_MHz": 0.14}, "H18": {"Vzz_1e21_V_per_m2": 2.78, "asymmetry": 0.09, "isotope": "2H", "quadrupole_coupling_size_MHz": 0.192, "highest_NQR_line_MHz": 0.148}, "H19": {"Vzz_1e21_V_per_m2": 2.73, "asymmetry": 0.02, "isotope": "2H", "quadrupole_coupling_size_MHz": 0.189, "highest_NQR_line_MHz": 0.143}, "O1": {"Vzz_1e21_V_per_m2": 12.3, "asymmetry": 0.19, "isotope": "17O", "quadrupole_coupling_size_MHz": 7.64, "highest_NQR_line_MHz": 2.27}, "O2": {"Vzz_1e21_V_per_m2": -13.3, "asymmetry": 0.31, "isotope": "17O", "quadrupole_coupling_size_MHz": 8.23, "highest_NQR_line_MHz": 2.43}, "O3": {"Vzz_1e21_V_per_m2": -15.3, "asymmetry": 0.16, "isotope": "17O", "quadrupole_coupling_size_MHz": 9.47, "highest_NQR_line_MHz": 2.83}, "O4": {"Vzz_1e21_V_per_m2": 17.4, "asymmetry": 0.75, "isotope": "17O", "quadrupole_coupling_size_MHz": 10.8, "highest_NQR_line_MHz": 2.98}, "N": {"Vzz_1e21_V_per_m2": -7.05, "asymmetry": 0.33, "Vzz_axis": "at 89° to the line to its nearest atom, an H", "isotope": "14N", "quadrupole_coupling_size_MHz": 3.49, "highest_NQR_line_MHz": 2.9}}}, "structure": {"cell": {"a": 7.205, "b": 8.173, "c": 11.488, "alpha": 100.84, "beta": 97.22, "gamma": 104.3}, "sites": [["C", "2i", -0.0054, 0.1835, 0.0836], ["C", "2i", 0.0176, 0.6255, 0.183], ["C", "2i", 0.0806, 0.7975, 0.4407], ["C", "2i", 0.077, 0.2781, 0.0028], ["C", "2i", 0.1137, 0.1514, 0.1763], ["C", "2i", 0.1431, 0.6374, 0.3971], ["C", "2i", 0.1948, 0.6261, 0.2709], ["C", "2i", 0.279, 0.3414, 0.0187], ["C", "2i", 0.2934, 0.9513, 0.8519], ["C", "2i", 0.3128, 0.6241, 0.4871], ["C", "2i", 0.3152, 0.2136, 0.1896], ["C", "2i", 0.3879, 0.7556, 0.269], ["C", "2i", 0.3978, 0.3088, 0.1119], ["C", "2i", 0.4471, 0.2538, 0.6369], ["C", "2i", 0.5002, 0.761, 0.4884], ["H", "2i", 0.0252, 0.0899, 0.4337], ["H", "2i", 0.0168, 0.5283, 0.3926], ["H", "2i", 0.0513, 0.0752, 0.2362], ["H", "2i", 0.1956, 0.7577, 0.0873], ["H", "2i", 0.2129, 0.4957, 0.2438], ["H", "2i", 0.2475, 0.0665, 0.8418], ["H", "2i", 0.259, 0.858, 0.7648], ["H", "2i", 0.2752, 0.6336, 0.577], ["H", "2i", 0.331, 0.4946, 0.4583], ["H", "2i", 0.3401, 0.4135, 0.9563], ["H", "2i", 0.315, 0.152, 0.6357], ["H", "2i", 0.3713, 0.8871, 0.2847], ["H", "2i", 0.4069, 0.1867, 0.2616], ["H", "2i", 0.4282, 0.7261, 0.1801], ["H", "2i", 0.3803, 0.2515, 0.4485], ["H", "2i", 0.4489, 0.9883, 0.8866], ["H", "2i", 0.4125, 0.3772, 0.6642], ["H", "2i", 0.4453, 0.6413, 0.8763], ["H", "2i", 0.4827, 0.89, 0.5222], ["O", "2i", 0.0142, 0.8001, 0.5427], ["O", "2i", 0.0896, 0.9158, 0.3874], ["O", "2i", 0.1474, 0.444, 0.8034], ["O", "2i", 0.2028, 0.873, 0.9386], ["N", "2i", 0.055, 0.7016, 0.0896]], "relaxed_in": "r²SCAN+rVV10", "starting_structure": "a measured one from the Crystallography Open Database"}, "ground_state": {"method": "r²SCAN+rVV10", "program": "dft", "energy_above_hull_meV_per_atom": 141, "magnetic_order": "none"}, "notes_on_the_results": {"notes": ["By Löwdin's projections, N's p orbital along the axis of Vzz holds 1.59 electrons, and the two across it 1.24 each on average. These counts move charge from anions to cations, so they compare only between sites with like neighbours, and to about 0.03 electron. In our tests such counts followed large changes of a gradient, but not always those of about 10%.", "Where the asymmetry is near 1, Vzz's sign and axis say little.", "The remaining notes are on the crystal's structure and ground state.", "Its volume ends 6% smaller than in the measured structure from which it began. The calculation leaves out thermal and zero-point expansion."]}, "run_times": {"this_property": ["r²SCAN+rVV10 single point with electric field gradients (78 atoms, 75 k-points): 23 s on 16 vCPUs (AMD EPYC).", "r²SCAN+rVV10 single point (78 atoms, 75 k-points): 48 s on 16 vCPUs (AMD EPYC).", "Together these used 19 vCPU-minutes."]}}